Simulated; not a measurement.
{"formula": "RaCr2(P2O7)2", "space_group": "P-1", "property": "band gap", "method": {"name": "HSE06, without phonons or spin–orbit coupling, but for the values that name the coupling", "program": "dft", "known_error": "In our tests on 44 magnetic insulators of 3d metals, HSE06 missed the measured gap, mostly an edge of absorption, by 0.7 eV on average, and was usually too wide."}, "notes": ["Excitations within a partly filled d shell can absorb light far below this gap.", "That is with the moments along c, and is only an estimate, since a magnet's band edges may be other states in the two methods.", "Coordinates of k are in the reciprocal axes of the conventional cell.", "The remaining notes are on the crystal's structure and ground state.", "Nearly all the compounds of Ra from which the hull is built are copies of like elements' compounds, so a missing competing phase is likelier than usual.", "r²SCAN+U can choose the wrong magnetic order, or give one to a crystal that really has none."], "values": {"band_gap_eV": 5.18, "gap_type": "indirect, but nearly direct", "valence_top_at": "zone-boundary point k = (0, 0.5, −0.5)", "conduction_bottom_at": "Γ", "least_direct_gap_eV": 5.2, "least_direct_gap_at": "Γ", "band_gap_with_spin_orbit_eV": 5.18, "sizes_of_the_largest_moments_within_atomic_spheres_μB": {"Cr": 2.44}}, "structure": {"cell": {"a": 6.19, "b": 6.234, "c": 7.88, "alpha": 96.83, "beta": 101.27, "gamma": 105.3}, "sites": [["Ra", "1a", 0, 0, 0], ["Cr", "2i", 0.376, 0.6889, 0.2287], ["P", "2i", 0.1814, 0.4636, 0.8051], ["P", "2i", 0.4873, 0.2459, 0.336], ["O", "2i", 0.0675, 0.6764, 0.268], ["O", "2i", 0.2198, 0.6356, 0.9709], ["O", "2i", 0.2544, 0.6077, 0.6591], ["O", "2i", 0.324, 0.3649, 0.2404], ["O", "2i", 0.3269, 0.302, 0.8319], ["O", "2i", 0.4346, 0.0167, 0.2195], ["O", "2i", 0.4727, 0.2359, 0.5222]], "relaxed_in": "r²SCAN+U (U = 1 eV on Cr)", "starting_structure": "a guess, made by putting other elements into another crystal's structure, with its cell estimated from like compounds, by learned potentials and a fit to DFT's volumes"}, "ground_state": {"method": "r²SCAN+U", "program": "dft", "energy_above_hull_meV_per_atom": 0, "band_gap_eV": 3.59, "band_gap_with_spin_orbit_eV": 3.59, "magnetic_order": "antiferromagnetic"}, "notes_on_the_results": {"notes": ["Spin–orbit coupling doesn't change the gap in r²SCAN+U on this structure, and so is taken not to change HSE06's."]}, "run_times": {"this_property": ["HSE06 single point with band energies (21 atoms, 18 k-points, bands at 8 k-points, spin-polarised): 1.7 min on 32 vCPUs (Intel Xeon)."]}}